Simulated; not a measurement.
{"formula": "Tm6Co30P19", "space_group": "P-6", "property": "relaxed structure and formation energy", "method": {"name": "r²SCAN", "program": "our DFT code", "known_error": "On magnetic metals in our tests, it missed measured formation enthalpies by 0.08 eV per atom and volumes by 2% on average. Its competing phases and elements may have used any of our builds. Put on one zero, their energies agreed within 0.13 meV per atom in nine of ten, but about one magnetic run in fifty ended in another state."}, "notes": ["A learned potential took the relaxation's first steps, and DFT finished it. No distortion of lower symmetry was looked for, except any that an order of spins or orbitals brings, so the crystal may be unstable against one.", "The hull is built from a list of measured and predicted phases of these elements, in the same method. Most of those were relaxed by a learned potential and then loosely by DFT, which in a few left the potential's cell as it was.", "The states at the Fermi level are averaged over about 0.1 eV.", "A label such as Tm1 counts that element's sites, in the structure's order.", "Our list of phases has no other structure of this formula, so none was compared.", "Tm is calculated as trivalent, with its 4f electrons held in the core, so their moment and levels are left out. Its PAW file is pslibrary's, regenerated with an added f projector that was set by agreement with VASP.", "Holding 4f in the core leaves false steps in formation energy from one lanthanide to the next. The energy above the hull mostly cancels these steps. r²SCAN puts the magnetic metals Cr, Fe and Co too low in energy beside many of their compounds, so one that has been made can seem unstable, most of all where that element is among its competing phases. In our tests, the formation energies of CoSb, Co₂P, Zr₂Co, HfCo₂, FeGe, FeSi and Cr₃Si lay about 0.1 to 0.2 eV per atom above measured ones, but those of Pt's alloys with Cr or Fe (CrPt₃, FePt, FePt₃ and Fe₃Pt) lay about as far below. A frozen 4f shell overstates the lanthanides' contraction.", "r²SCAN can give a metal moments that are too large, or that the real one lacks, and can choose the wrong order."], "caution": "Some of these results are doubtful; see the notes after them.", "structure": {"cell": {"a": 14.493, "c": 3.558}, "sites": [["Tm", "3j", 0.0963, 0.3925, 0], ["Tm", "3k", 0.3913, 0.2954, 0.5], ["Co", "3j", 0.028, 0.157, 0], ["Co", "3j", 0.0458, 0.7747, 0], ["Co", "3j", 0.2253, 0.6525, 0], ["Co", "3j", 0.4176, 0.1518, 0], ["Co", "3j", 0.5369, 0.463, 0], ["Co", "3k", 0.0745, 0.5375, 0.5], ["Co", "3k", 0.1354, 0.1114, 0.5], ["Co", "3k", 0.1513, 0.7349, 0.5], ["Co", "3k", 0.2739, 0.0499, 0.5], ["Co", "3k", 0.5735, 0.2249, 0.5], ["P", "1a", 0, 0, 0], ["P", "3j", 0.0616, 0.6297, 0], ["P", "3j", 0.2582, 0.1368, 0], ["P", "3j", 0.5473, 0.3175, 0], ["P", "3k", 0.1209, 0.2571, 0.5], ["P", "3k", 0.2303, 0.5474, 0.5], ["P", "3k", 0.4329, 0.0617, 0.5]], "relaxed_in": "r²SCAN", "before_relaxation": {"source": "a calculated one from the Materials Project", "space_group": "P-6", "cell": {"a": 14.636, "c": 3.558}, "sites": [["Tm", "3j", 0.0977, 0.3931, 0], ["Tm", "3k", 0.3933, 0.2953, 0.5], ["Co", "3j", 0.0275, 0.1578, 0], ["Co", "3j", 0.0437, 0.7737, 0], ["Co", "3j", 0.2243, 0.6516, 0], ["Co", "3j", 0.4167, 0.1512, 0], ["Co", "3j", 0.5368, 0.4628, 0], ["Co", "3k", 0.074, 0.535, 0.5], ["Co", "3k", 0.1364, 0.112, 0.5], ["Co", "3k", 0.1478, 0.7338, 0.5], ["Co", "3k", 0.2747, 0.0499, 0.5], ["Co", "3k", 0.5733, 0.2248, 0.5], ["P", "1a", 0, 0, 0], ["P", "3j", 0.0607, 0.6287, 0], ["P", "3j", 0.2568, 0.1363, 0], ["P", "3j", 0.5491, 0.317, 0], ["P", "3k", 0.12, 0.255, 0.5], ["P", "3k", 0.2323, 0.5471, 0.5], ["P", "3k", 0.4332, 0.0627, 0.5]]}}, "values": {"formation_energy_eV_per_atom": -0.786, "energy_above_hull_meV_per_atom": 7, "band_gap_eV": 0.0, "states_at_fermi_level_per_eV_per_atom": 0.33, "unenhanced_sommerfeld_coefficient_mJ_per_K2_per_mol_of_atoms": 0.78, "density_g_per_cm3": 8.65, "volume_Å3_per_atom": 11.77, "magnetic_order_without_4f_moments": "ferrimagnetic", "kind_of_order_is_decided_in_this_method": false, "net_moment_without_4f_moments_μB_per_formula_unit": 8.81, "dimensions_of_bonding": 3, "is_polar": false, "nearest_neighbours_Å": {"Co–P": 2.1, "Tm–P": 2.76}, "neighbours": {"Tm1 and Tm2": "6 P at 2.76 to 2.80 Å, 12 Co at 2.87 to 3.31 Å and 2 Tm at 3.56 Å [TmP₆ trigonal prism; 3 more P at 3.67 to 3.73 Å]", "Co1": "4 P (1 at 2.10, 1 at 2.18 and 2 at 2.26 Å), 7 Co (1 at 2.49, 2 at 2.54 and 4 at 2.66 Å) and 1 Tm at 3.04 Å [CoP₄ tetrahedron, angles 99 to 115°]", "Co2, Co4, Co5, Co6, Co8 and Co9": "4 P at 2.19 to 2.29 Å, 5 Co at 2.49 to 2.68 Å and 3 Tm at 2.87 to 3.14 Å [CoP₄ tetrahedron, angles 102 to 114°]", "Co3": "5 P (1 at 2.22, 2 at 2.36 and 2 at 2.37 Å), 6 Co (2 at 2.55, 2 at 2.65 and 2 at 2.66 Å) and 2 Tm at 3.25 and 3.26 Å", "Co7": "5 P (1 at 2.22, 2 at 2.41 and 2 at 2.54 Å) and 7 Co (1 at 2.57, 4 at 2.66 and 2 at 2.68 Å)", "Co10": "5 P (1 at 2.22, 2 at 2.36 and 2 at 2.37 Å) and 6 Co (2 at 2.55, 2 at 2.65 and 2 at 2.66 Å)", "P1": "9 Co (3 at 2.10 and 6 at 2.54 Å)", "P2, P3, P5 and P7": "7 Co at 2.18 to 2.41 Å and 2 Tm at 2.78 to 2.80 Å", "P4 and P6": "6 Co at 2.19 to 2.37 Å and 2 Tm at 2.76 to 2.77 Å"}, "lowest_mixture_of_other_formulas": [{"formula": "TmCo5P3", "space_group": "Pnma", "share_of_atoms": 0.9, "formation_energy_eV_per_atom": -0.797, "structure_is_from": "the Materials Project"}, {"formula": "CoP", "space_group": "Pnma", "share_of_atoms": 0.054, "formation_energy_eV_per_atom": -0.505, "structure_is_from": "the Materials Project"}, {"formula": "TmCo2P2", "space_group": "I4/mmm", "share_of_atoms": 0.045, "formation_energy_eV_per_atom": -1.047, "structure_is_by_analogy": true}], "energy_above_that_mixture_meV_per_atom": 7}, "notes_on_the_results": {"notes": ["Through its 6 P, each Tm shares faces with 2 Tm, edges with 12 Co, and corners with 16 Co. Through its 4 to 5 P, each Co shares edges with 1 to 3 Tm and 5 to 11 Co, and corners with 2 to 6 Tm and 10 to 14 Co (Co–P–Co 102 to 146°).", "The formation energy is relative to hcp Tm (taken without spin, though weak 5d moments would lower that metal by about 25 meV per atom in r²SCAN with 4f frozen), ferromagnetic fcc Co (lower in r²SCAN than its usual form) and black P (measured enthalpies usually start from red P or else from white P, which lies higher).", "The relaxed crystal is itself among the listed phases, one from the Materials Project, and the Materials Project or the COD lists a sample in its space group.", "The magnetic order is undecided, since the lowest states are too close to rank with confidence.", "In its magnetic order, a distortion shifts atoms by up to 0.01 Å, which is averaged out in the structure that is given."]}, "run_times": {"relaxation_and_ground_state": ["The learned potential PET-OMat, first guess at the structure, which DFT may not use (55 atoms): 9 s on 4 vCPUs (Intel Xeon).", "Our DFT code, r²SCAN single point, 3 runs (55 atoms): from 1.9 min (99 k-points, light settings) to 4.5 min (99 k-points, spin-polarised, light settings) on 4 vCPUs, summing to 8.7 min.", "Our DFT code, r²SCAN single point, 2 runs (55 atoms, spin-polarised): 3.0 min (108 k-points, light settings) and 3.6 min (224 k-points) on 16 vCPUs.", "Our DFT code, r²SCAN relaxation (55 atoms, 99 k-points, spin-polarised, 5 steps): 2.9 min on 16 vCPUs (AMD EPYC).", "Our DFT code, r²SCAN single point, 36 runs (55 atoms, 99 k-points, spin-polarised, light settings): 22 s to 7.1 min each on one H100 GPU, summing to 1.7 h.", "Our DFT code, r²SCAN single point, 24 runs (55 atoms, 99 k-points, spin-polarised, light settings): 7.0 to 55 min each on 32 vCPUs, summing to 12 h.", "Our DFT code, r²SCAN single point, 27 runs (spin-polarised, light settings): from 5.3 min (55 atoms, 99 k-points) to 79 min (110 atoms, 54 k-points) on 16 vCPUs, summing to 9.9 h.", "Our DFT code, r²SCAN single point, with its SCF unconverged, 28 runs (55 atoms, 99 k-points, spin-polarised, light settings): 19 to 60 min each on 16 vCPUs, summing to 16 h.", "Our DFT code, r²SCAN single point, 4 runs (spin-polarised): from 1.9 min (55 atoms, 176 k-points, light settings) to 34 min (110 atoms, 88 k-points, light settings) on 16 vCPUs (Intel Xeon), summing to 52 min.", "Our DFT code, r²SCAN single point (110 atoms, 112 k-points, spin-polarised): 15 min on 32 vCPUs (Intel Xeon).", "Our DFT code, r²SCAN relaxation, 2 runs (spin-polarised, 5 steps): 6.4 min (110 atoms, 32 k-points) and 13 min (55 atoms, 99 k-points) on 16 vCPUs (Intel Xeon).", "Our DFT code, r²SCAN single point with band energies (55 atoms, 224 k-points, bands at 132 k-points, spin-polarised): 19 min on 16 vCPUs (Intel Xeon).", "Together these used 828 vCPU-hours and 1.7 h of an H100."]}}